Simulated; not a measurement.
{"material": "amorphous Ta₈₅W₁₅ oxide", "family": "optical oxide films and glasses", "design": {"base": "Ta", "second": "W", "second_percent": 15, "third": null, "third_percent": 0, "fourth": null, "fourth_percent": 0}, "nominal_atomic_percent": {"O": 72.03, "Ta": 23.78, "W": 4.2}, "method": "One cell of this glass, which learned potentials quenched from the melt and DFT then relaxed. One cell's values scatter about the glass's. Springs kept the hot anions from pairing. So fast a quench leaves more disorder than a real glass has, and the composition may really crystallise or unmix. VASP then calculated the cells in r²SCAN+rVV10 at one k-point, without spin. A learned potential proposes how the ions follow a strain or a field, and directions in which it slides are pinned. That can leave one cell's modulus a fifth too high. The moduli are Voigt's averages, an upper bound. Neighbours are counted within 1.32 times the cation's usual distance to its three nearest anions, and their means are over the cations. The mean bond length averages each kind of bond's median. The formation energy is from the elements' crystals and molecules, with no correction. The electrons' responses are plain r²SCAN's. The spectrum is of independent electrons on a finer mesh, with the empty bands raised by HSE06's shift. Tauc's line is fitted where α is 30,000 to 200,000 per cm, and no gap is given where it ends well below the cells' lowest transitions. The index is at 633 nm, from ε∞ in a finite field, with that spectrum's dispersion.", "check_against_measurements": {"summary": "Against measurements on dense films and bulk glasses of oxides and oxynitrides, this method's mean error, and its root-mean-square error in a change, were: density 1% low and 5% (45 cases); Young's modulus 18% low and 21% (29 cases); index 1% high and 3% (34 cases); dielectric constant κ 3% low and 37% (76 cases); Tauc gap 13% low and 23% (31 cases, and 1 with no value). Over amorphous materials of all sorts, they were 1% high and 2% for 50 bond lengths, and 1% high and 13% for 53 coordination numbers. No formation energy or thermal conductivity was compared.", "properties": {"density": {"bar": "met", "least_change_taken_as_resolved": "12%"}, "Young's modulus": {"bar": "missed, with an error in a change of 21% (23% among films), against a bar of 11% and 64% for predicting no change", "least_change_taken_as_resolved": "26%"}, "refractive index": {"bar": "missed, with an error in a change of 4.1% among films, against a bar of 3.5% and 19% for predicting no change", "least_change_taken_as_resolved": "7%"}, "dielectric constant κ": {"bar": "missed, with an error in a change of 37% (45% among films), against a bar of 15% and 90% for predicting no change", "least_change_taken_as_resolved": "57%"}, "Tauc gap": {"bar": "missed, with an error in a change of 23%, against a bar of 9% and 39% for predicting no change", "least_change_taken_as_resolved": "26%"}, "mean bond length": {"bar": "missed, with an error in a change of 2.7% among films, against a bar of 2% and 22% for predicting no change", "least_change_taken_as_resolved": "4%"}, "mean coordination number": {"bar": "missed, with an error in a change of 13% (15% among films), against a bar of 10% and 69% for predicting no change", "least_change_taken_as_resolved": "17%"}}}, "atoms_in_the_cell": {"O": 72, "Ta": 24, "W": 4}, "density_g_per_cm3": 6.794, "youngs_modulus_gpa": 71.88, "mean_coordination": 5.464, "mean_bond_length_angstrom": 1.93, "formation_energy_ev_per_atom": -2.879, "bulk_modulus_gpa": 43.302, "shear_modulus_gpa": 29.379, "failures": [], "structure_from_the_learned_potential": {"cubic_cell_side_angstrom": 11.614, "positions_angstrom": {"O": [[10.348, 9.845, 2.05], [10.924, 2.715, 8.59], [6.26, 2.167, 6.742], [0.218, 11.574, 3.681], [1.939, 4.183, 5.413], [2.685, 7.225, 9.063], [8.652, 0.148, 1.304], [11.498, 6.784, 0.055], [11.577, 9.513, 11.255], [4.249, 5.181, 4.39], [9.338, 7.457, 1.246], [10.123, 2.231, 2.628], [9.255, 0.086, 3.864], [1.0, 8.223, 2.205], [5.688, 11.54, 1.053], [7.352, 10.974, 6.088], [10.192, 10.159, 5.717], [2.348, 6.879, 5.585], [11.143, 1.073, 6.202], [5.627, 1.445, 3.14], [6.839, 8.478, 1.145], [8.43, 3.607, 7.571], [1.976, 11.469, 6.231], [2.027, 4.86, 8.003], [8.39, 8.366, 5.013], [10.926, 3.91, 6.166], [8.118, 3.641, 1.696], [5.437, 8.704, 9.511], [4.934, 9.747, 6.945], [11.577, 5.319, 9.61], [6.55, 4.123, 9.66], [0.103, 8.192, 9.004], [11.561, 6.631, 4.245], [6.82, 3.495, 4.24], [1.596, 2.936, 0.376], [9.099, 6.27, 6.369], [3.477, 7.996, 3.668], [9.452, 4.892, 4.037], [6.673, 5.697, 0.611], [10.745, 3.095, 11.27], [0.168, 0.911, 1.137], [2.159, 5.57, 2.941], [9.273, 9.601, 8.96], [2.968, 0.617, 1.681], [7.785, 7.628, 10.333], [7.561, 10.177, 11.032], [4.475, 7.258, 6.955], [0.102, 6.445, 6.931], [3.84, 1.665, 11.243], [4.225, 0.453, 7.99], [9.027, 1.17, 8.174], [8.894, 5.302, 11.179], [1.236, 3.045, 3.128], [6.712, 11.05, 8.556], [6.636, 5.53, 6.954], [2.87, 9.89, 8.448], [3.83, 2.78, 5.113], [8.962, 2.344, 5.156], [5.133, 0.331, 5.367], [6.097, 7.287, 4.876], [11.174, 4.71, 1.544], [4.49, 3.927, 7.459], [10.529, 0.103, 10.271], [1.046, 9.273, 4.944], [8.295, 2.426, 10.707], [7.293, 8.336, 7.639], [3.774, 3.211, 2.393], [0.368, 10.817, 8.061], [2.224, 2.102, 7.648], [1.754, 0.424, 9.955], [7.364, 10.147, 3.161], [5.846, 2.839, 0.588]], "Ta": [[7.348, 9.443, 9.33], [4.223, 6.925, 5.013], [9.914, 2.357, 6.839], [4.017, 8.38, 8.364], [10.714, 5.043, 11.303], [7.28, 3.777, 11.562], [6.635, 3.878, 7.804], [8.452, 10.243, 4.827], [11.021, 9.984, 9.432], [7.223, 10.556, 1.324], [4.675, 1.554, 1.471], [2.109, 1.18, 0.056], [8.615, 3.355, 3.552], [9.847, 1.763, 9.769], [1.528, 7.742, 4.08], [2.256, 0.05, 8.081], [0.073, 2.901, 1.646], [10.358, 0.096, 2.349], [7.435, 7.196, 6.22], [11.191, 8.359, 1.058], [5.558, 2.189, 4.893], [0.909, 6.545, 8.574], [0.228, 11.056, 5.449], [10.623, 5.624, 5.546]], "W": [[5.612, 11.351, 7.028], [2.798, 3.649, 6.975], [2.769, 4.097, 3.623], [7.745, 7.129, 0.411]]}}, "structure_relaxed_by_dft": {"cubic_cell_side_angstrom": 11.505, "positions_angstrom": {"O": [[10.047, 9.739, 2.171], [10.828, 2.759, 8.557], [6.183, 2.006, 6.743], [0.183, 11.443, 3.657], [1.843, 4.165, 5.349], [2.904, 7.097, 8.653], [8.484, 0.237, 1.34], [11.208, 6.849, 0.039], [11.466, 9.552, 11.321], [4.224, 4.966, 4.305], [9.138, 7.381, 1.358], [9.972, 2.257, 2.588], [9.089, 0.217, 3.907], [0.983, 8.192, 2.224], [5.535, 11.382, 0.987], [7.395, 10.971, 6.107], [10.147, 10.04, 5.624], [2.563, 6.844, 5.552], [11.173, 1.13, 6.101], [5.494, 1.434, 3.046], [6.638, 8.419, 1.147], [8.34, 3.492, 7.641], [2.122, 11.361, 6.128], [1.957, 4.782, 7.919], [8.206, 8.303, 5.015], [10.838, 3.992, 6.195], [7.917, 3.612, 1.717], [5.474, 8.672, 9.41], [5.026, 9.823, 6.922], [0.02, 5.378, 9.518], [6.37, 4.135, 9.6], [0.4, 8.247, 9.071], [11.498, 6.601, 4.235], [6.72, 3.411, 4.313], [1.509, 2.769, 0.294], [8.928, 6.231, 6.395], [3.544, 7.819, 3.455], [9.336, 4.92, 4.024], [6.476, 5.643, 0.619], [10.538, 3.103, 11.175], [0.071, 0.861, 1.13], [2.11, 5.529, 2.924], [9.395, 9.528, 8.976], [2.814, 0.489, 1.669], [7.751, 7.57, 10.272], [7.618, 10.064, 10.993], [4.974, 7.365, 6.598], [0.101, 6.583, 6.88], [3.645, 1.456, 11.049], [4.224, 0.531, 8.015], [9.033, 1.089, 8.039], [8.722, 5.256, 11.081], [1.122, 2.994, 3.094], [6.771, 11.021, 8.572], [6.556, 5.38, 6.894], [2.94, 9.747, 8.297], [3.621, 2.614, 5.038], [8.937, 2.41, 5.15], [5.137, 0.266, 5.303], [6.259, 6.817, 4.503], [11.133, 4.74, 1.463], [4.408, 3.794, 7.328], [10.414, 0.193, 10.233], [1.168, 9.173, 4.918], [8.099, 2.408, 10.595], [7.351, 8.293, 7.612], [3.624, 3.112, 2.297], [0.384, 10.707, 7.804], [2.104, 2.042, 7.657], [1.549, 0.008, 9.893], [7.23, 10.103, 3.179], [5.638, 2.78, 0.503]], "Ta": [[7.457, 9.355, 9.247], [4.372, 6.768, 4.758], [9.916, 2.337, 6.793], [4.225, 8.359, 8.107], [10.565, 5.079, 11.14], [7.094, 3.769, 11.47], [6.541, 3.772, 7.776], [8.374, 10.167, 4.803], [11.133, 10.028, 9.422], [7.103, 10.462, 1.325], [4.499, 1.478, 1.377], [1.919, 0.957, 0.05], [8.495, 3.369, 3.555], [9.681, 1.797, 9.683], [1.612, 7.629, 4.041], [2.295, 0.002, 7.974], [0.01, 2.896, 1.556], [10.166, 0.134, 2.38], [7.233, 7.095, 6.16], [11.004, 8.353, 1.157], [5.396, 2.091, 4.801], [1.029, 6.579, 8.462], [0.306, 10.917, 5.43], [10.479, 5.67, 5.546]], "W": [[5.708, 11.462, 7.07], [2.694, 3.556, 6.894], [2.662, 4.002, 3.57], [7.587, 7.067, 0.464]]}}, "run_times": ["melt and quench on the learned potential PET-MAD-S 1.6, 6 runs (100 to 104 atoms): 4,443 to 10,990 s each on 4 vCPUs (AMD EPYC, Intel Xeon).", "r²SCAN+rVV10 relaxation in VASP, 6 runs (100 to 104 atoms): 569 to 2,565 s each on 16 vCPUs (Intel Xeon).", "r²SCAN response to a field in VASP, 4 runs (100 to 104 atoms): 1,861 to 3,701 s each on 16 vCPUs (AMD EPYC, Intel Xeon).", "r²SCAN response to a field in VASP (again, by damped steps, as the Born charges had missed their sum rule), 3 runs (100 to 104 atoms): 2,535 to 6,365 s each on 16 vCPUs (AMD EPYC).", "r²SCAN+rVV10 force constants in VASP, 4 runs (100 to 104 atoms): 573 to 990 s each on 16 vCPUs (AMD EPYC, Intel Xeon).", "r²SCAN+rVV10 elastic constants in VASP, 6 runs (100 to 104 atoms): 795 to 1,537 s each on 16 vCPUs (AMD EPYC, Intel Xeon).", "HSE06 levels in VASP, 4 runs (100 to 104 atoms): 262 to 380 s each on 16 vCPUs (AMD EPYC, Intel Xeon).", "r²SCAN optical spectrum in VASP, 4 runs (100 to 104 atoms): 622 to 980 s each on 16 vCPUs (AMD EPYC, Intel Xeon)."]}